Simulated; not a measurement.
{"formula": "CsCo2S2", "space_group": "I4/mmm", "property": "plasma frequency and Fermi velocity", "method": {"name": "r²SCAN", "program": "The DFT code and BoltzTraP2 26.3.1", "known_error": "In our tests on 28 metals, its plasma frequencies missed the measured ones by 13% in the median and were mostly too high, most of all in the magnets Fe and FeSn, at 1.7 and 2.6 times the measured."}, "notes": ["BoltzTraP2 interpolated the bands from 637 irreducible k-points. The sums over the Fermi surface are at 300 K, without spin–orbit coupling. The plasma frequency is Drude's, unscreened. All electrons are taken to have one mean free path λ, which isn't calculated. Correlations that make electrons heavier are left out.", "These are the figures of the magnetic order that is given, and can change much with that order.", "The remaining notes are on the crystal's structure and ground state.", "r²SCAN can give a metal moments that are too large, or that the real one lacks, and can choose the wrong order.", "r²SCAN puts the magnetic metals Cr, Fe and Co too low in energy beside many of their compounds, so this crystal's energy above the hull may be too high."], "caution": "The crystal's structure or ground state is in some doubt; see the notes after the results.", "structure": {"cell": {"a": 3.752, "c": 14.771}, "sites": [["Cs", "2a", 0, 0, 0], ["Co", "4d", 0, 0.5, 0.25], ["S", "4e", 0, 0, 0.3442]], "relaxed_in": "r²SCAN", "starting_structure": "a calculated one from the Materials Project"}, "values": {"plasma_frequency_eV": 1.92, "rms_fermi_velocity_1e5_m_per_s": 2.58, "resistivity_times_mean_free_path_1e-16_ohm_m2": 38.0, "lowest_plasma_frequency_eV": 0.26, "highest_plasma_frequency_eV": 2.35, "resistivity_times_mean_free_path_along_best_axis_1e-16_ohm_m2": 25.7, "resistivity_times_mean_free_path_along_worst_axis_1e-16_ohm_m2": 860}, "ground_state": {"method": "r²SCAN", "program": "dft", "energy_above_hull_meV_per_atom": 46, "magnetic_order": "antiferromagnetic", "kind_of_order_is_decided_in_this_method": false}, "notes_on_the_results": {"notes": ["The plasma frequency is 2.35 eV in the ab plane and 0.26 along c, with a root mean square of 1.92. On their own k-mesh, these sums have 0.44 states per eV and atom at the Fermi level.", "The resistivity times λ is 25.7 × 10⁻¹⁶ Ω m² in the ab plane and 860 along c, with a harmonic mean of 38.0.", "The remaining notes are on the crystal's structure and ground state.", "The magnetic order is undecided, since the lowest states are too close to rank with confidence.", "The Co ions lie on a symmetry axis and, by a rough count from the net moment, may have their d level partly filled, and no run started from a Jahn–Teller distortion that alternates from ion to ion. So r²SCAN could have missed a gap that needs such a distortion, or an order of the orbitals or charges."]}, "run_times": {"this_property": ["r²SCAN single point with band energies, 7 runs (10 atoms, 484 k-points, spin-polarised): from 13 s (bands at 56 k-points) to 31 s (bands at 637 k-points) on 16 vCPUs (AMD EPYC), summing to 2.6 min.", "BoltzTraP2, band interpolation and Boltzmann transport, 4 runs (10 atoms, 10 bands): from 3 s (56 irreducible k-points) to 6 s (637 irreducible k-points) on 4 vCPUs (AMD EPYC), summing to 17 s.", "Together these used 43 vCPU-minutes."]}}